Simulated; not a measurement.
{"formula": "LiBaAs", "space_group": "P-6m2", "property": "point defect", "of": {"defect": "O on As's site"}, "method": {"name": "HSE06 supercell at one k-point, with the atoms held where r²SCAN+rVV10 left them after a search in PBEsol, and corrected for its size", "program": "VASP 6.6.1, with our DFT code for the band gap and the permittivities, and pydefect 0.10.1 for the correction"}, "notes": ["Charges from +1 to −1 were calculated, in a supercell of 48 atoms whose images lie 11.9 Å apart. There, at one mean-value k-point, away from Γ, VASP relaxed ten defect structures with PBEsol, and then, with r²SCAN+rVV10, the best at each charge that the defect held. A relaxation stops, often at its first step in the second functional, once it is predicted to gain under 4 meV more in the first or 8 meV in the second, and that gain is counted. One that runs out of steps may have up to 50 meV left. The size correction (after Kumagai and Oba) uses a static permittivity of 14 to 31 by axis.", "Only the nearest neighbours are listed, so longer bonds may be left out.", "A shallow level's depth isn't the hybrid's own, since the model takes its mass and permittivity from the study in r²SCAN.", "The remaining notes are on the crystal's structure and ground state.", "A real form can lie above another if it is made at high pressure or temperature. DFT can also misrank two forms, as r²SCAN puts rutile above anatase, and hcp Co above bcc."], "caution": "Some of these results are doubtful; see the notes after them.", "values": {"host_band_gap_eV": 1.22, "stable_charges": [1, 0], "transition_levels": [{"charges": "+1/0", "above_valence_band_eV": 1.22, "below_conduction_band_eV": 0.0, "kind": "shallow donor"}]}, "structure": {"cell": {"a": 4.506, "c": 4.571}, "sites": [["Li", "1a", 0, 0, 0], ["Ba", "1d", "1/3", "2/3", 0.5], ["As", "1e", "2/3", "1/3", 0]], "relaxed_in": "r²SCAN+rVV10", "starting_structure": "a calculated one from the Materials Project"}, "ground_state": {"method": "r²SCAN+rVV10", "program": "our DFT code", "energy_above_hull_meV_per_atom": 44, "magnetic_order": "none"}, "notes_on_the_results": {"notes": ["VASP then ran HSE06 on three of the defect's structures and on the perfect cell, with the atoms held. Those are the states that were stable in r²SCAN or might become so, and the hybrid hasn't tested any other charge. The valence-band top is the perfect cell's highest level, moved by r²SCAN's step from its k-point to the true top, and the gap of 1.2 eV is HSE06's by our DFT code.", "As the Fermi level rises through the gap, the defect's charge goes from +1 to 0. (+1/0) is shallow: no deeper state of its electron was found, and a hydrogen-like model with a calculated band mass of 0.21 free-electron masses binds it by under 0.01 eV. No negative state was found to be stable in the gap.", "Counting from the valence-band top, the study from r²SCAN+rVV10's energies, in the same gap, has (+1/0) shallow, under 0.01 eV from the conduction-band bottom by a hydrogen-like model.", "At a charge of +1, it has 3 Li at 1.93 Å and 3 Ba at 3.11 to 3.19 Å, where As had 3 Li at 2.60 Å and 6 Ba at 3.46 Å (of which 3 Ba are now 4.02 to 4.06 Å away), and lies 0.5 Å off the site, and 3 Li atoms have moved 0.7 Å towards the defect's site.", "At a charge of −1 the extra electrons spread widely from each of the search's usual starting structures that settled in PBEsol, whose conduction band lies too low. So three distorted starting structures were relaxed again at a k-point where that band lies 0.08 eV higher. None gave a settled structure with those electrons localised in the gap. A DX centre isn't ruled out.", "These further numbers aren't settled. Another state at a charge of 0 isn't counted, since a carrier has a wide orbital, which in so small a cell gains too much by exchange with itself. If it is counted, then by HSE06's own states, at +1 and 0, (+1/0) lies 0.15 eV inside the conduction band. The energy of so spread an electron depends on the cell. At its one k-point, the perfect crystal's lowest empty level lies 0.45 eV above the conduction-band bottom, and the electron gains up to 0.10 eV by exchange with itself.", "The remaining notes are on the crystal's structure and ground state.", "The crystal lies 44 meV per atom above another structure of this formula, one built by analogy with a form of LiBaP, in space group P6_3/mmc.", "At its size, the gap in r²SCAN+rVV10 is typically 20 to 40% too narrow, by our tests, and can be under half the real one."], "on_the_method": {"known_error": "Twenty donors' levels were 0.13 eV from measured ones on average, but the eight deeper than 0.1 eV were 0.3 off and the worst 1.2."}}, "run_times": {"this_property": ["Our DFT code, r²SCAN single point, 2 runs (3 atoms): 7 s (5×5×5 k-mesh) and 7 s (8×8×8 k-mesh) on 4 vCPUs (AMD EPYC).", "Our DFT code, r²SCAN single point with band energies, 2 runs (3 atoms, 7×7×7 k-mesh): 7 s (bands at 3 k-points) and 11 s (bands at 133 k-points) on 4 vCPUs (AMD EPYC).", "Our DFT code, HSE06 single point with band energies (3 atoms, 6×6×6 k-mesh, bands at 1 k-point): 21 s on 16 vCPUs (AMD EPYC).", "Our DFT code, r²SCAN single point with band energies (3 atoms, 7×7×7 k-mesh, bands at 4 k-points): 8 s on 4 vCPUs (Intel Xeon).", "Our DFT code, r²SCAN DFPT Γ-point phonons, permittivity and Born charges with their ground state (3 atoms, 7×7×7 k-mesh, further k-points of its own for the field's response): 59 s on 4 vCPUs (Intel Xeon).", "pydefect, finite-size charge corrections, 11 runs: 2 s each on 4 vCPUs (AMD EPYC), summing to 22 s.", "Its runs, timed or not, include those on the perfect crystal, and the semilocal search for the defect's structures."]}}